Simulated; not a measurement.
{"formula": "SrLaCuTeS2", "space_group": "Cmcm", "property": "band gap under pressure", "method": {"name": "r²SCAN+rVV10, from cells of slightly less and more volume with the shape and atoms relaxed, at 0 K", "program": "dft", "known_error": "In our tests of r²SCAN on nine mostly stiff crystals without moments, the gap's dE/d ln V was on average 1.0 eV from the measured one and its dE/dP 7 meV per GPa, though a soft crystal's error per GPa can be many times that."}, "notes": ["The slopes leave out spin–orbit coupling, which can change them.", "The remaining notes are on the crystal's structure and ground state.", "r²SCAN+rVV10 puts Cu's and Ag's filled d levels too high, so such a compound's gap is typically 0.6 to 1.1 eV too narrow, and can close."], "caution": "Some of these results are doubtful; see the notes after them.", "values": {"gap_slope_with_pressure_meV_per_GPa": 21.9, "gap_slope_with_log_volume_eV": -0.88, "least_direct_gap_slope_with_log_volume_eV": -0.88, "hydrostatic_bulk_modulus_GPa": 40.0}, "structure": {"cell": {"a": 4.138, "b": 13.833, "c": 11.564}, "sites": [["Sr", "4c", 0, 0.2147, 0.25], ["La", "4a", 0, 0, 0], ["Cu", "4c", 0, 0.5202, 0.25], ["Te", "4c", 0, 0.9012, 0.25], ["S", "8f", 0, 0.3767, 0.5912]], "relaxed_in": "r²SCAN+rVV10", "starting_structure": "a calculated one from the Open Quantum Materials Database"}, "ground_state": {"method": "r²SCAN+rVV10", "program": "dft", "energy_above_hull_meV_per_atom": 80, "band_gap_eV": 1.23, "band_gap_with_spin_orbit_eV": 1.19, "magnetic_order": "none"}, "notes_on_the_results": {"notes": ["With 2% less and more volume (steps of 0.02 in ln V), and the shape and atoms relaxed, the pressure changes by +0.84 and −0.76 GPa, which is a bulk modulus of 40.0 GPa. Each 1% of volume changes a by 0.18%, b by 0.49% and c by 0.32%.", "The r²SCAN+rVV10 gap changes by +16 meV when squeezed and by −19 meV when stretched, so dE/d ln V is −0.88 eV and dE/dP is 21.9 meV per GPa.", "The gap stays direct, so the least direct gap has nearly the same slope.", "In this method a strain lowers the structure's energy, so it is mechanically unstable, and these results are for it with its symmetry kept.", "A slope of under 1 eV in the volume is within the method's error, so even its sign is unsure."]}, "run_times": {"this_property": ["r²SCAN+rVV10 relaxation in a fixed cell, 6 runs (12 atoms, 108 k-points): from 10 s (2 steps) to 21 s (6 steps) on 16 vCPUs (AMD EPYC), summing to 91 s.", "r²SCAN+rVV10 single point with band energies, 3 runs (12 atoms): from 8 s (40 k-points, bands at 32 k-points) to 15 s (24 k-points, bands at 55 k-points) on 16 vCPUs (AMD EPYC), summing to 32 s.", "Together these used 33 vCPU-minutes."]}}